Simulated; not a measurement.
{"material": "amorphous Zr₀.₉Ta₀.₁O₂.₀₅ on Si", "family": "amorphous insulators on silicon, germanium and other cubic channels", "design": {"channel": "Si", "host": "Zr", "guest": "Ta", "share": 0.1, "nitrogen": 0}, "what": "one periodic stack of partly crystallised Zr₀.₉Ta₀.₁O₂.₀₅ and Si(001), with two interfaces", "formula": "Ta4Zr32O90Si88", "method": "A stack is periodic, with two abrupt interfaces on Si(001), and has no native oxide, interlayer, hydrogen or fixed charge. The insulator has just enough extra anions to take the electrons of the faces' cut bonds. The insulator was melted and quenched between the faces by the learned potential PET-MAD, with every mass set to 25 u, under restraints that keep the channel whole, its back bonds free of anions, the anions apart and the film unpolarised. Then r²SCAN relaxed it for up to about eight steps at one k-point, with the channel's inner planes held, and lined up the two sides by the potentials at their atoms. The insulator's edges are medians over 6 cells of the glass alone, which PET-MAD quenched and r²SCAN relaxed. They are from PBE0 with 1/ε∞ of exact exchange, in one snapshot of PET-MAD's zero-point and 300 K vibrations. The channel's edges are HSE06's at r²SCAN's lattice, with the valence edge raised as spin–orbit coupling raises r²SCAN's. The code is our DFT code, but for the channel's lattice and spin–orbit shift and the glass's ε∞, which are VASP's.", "check_against_measurements": {"summary": "This method failed its check, against internal photoemission from one group on 12 channels and photoemission from seven groups on silicon. Between channels, a change in the insulator's conduction edge over the channel's valence edge was 0.68 eV off (root mean square), where 0.5 was allowed and predicting no change gives 0.70. A change of insulator was 0.69 eV off for electrons, against 0.64, and 0.87 for holes, against 0.92. Without silica, both were about twice as far off as predicting no change. Against internal photoemission, the conduction edges of insulators other than silica lay 0.5 eV too low on silicon, on average, and 0.5 eV too high on germanium. Barriers for holes were 0.7 eV too high on average, and Al₂O₃'s and HfO₂'s on silicon 0.9 to 2.3 eV too high. Nine of the alloy channels weren't compared, SiGe among them. The channel's gap, which the barrier for electrons subtracts, is unchecked, as are the density, the permittivity and the bonds.", "properties": {}}, "caveats": ["The potential feels no long-range field, and it sets where the ions near the interface end up, and so the interface's dipole. Melting eight pairs again in r²SCAN moved their mean barriers by up to 0.7 eV, and the standard errors leave that out.", "A stack has a gap if r²SCAN gives it over 0.3 eV at its one k-point. The others are averaged in, and the mean is unsound if they are the majority.", "By our own rule, a cell is partly crystallised if its cations' strongest Bragg peak is over half a perfect crystal's. Glassy ones have 0.15 to 0.4 of it, and some lie between.", "The hybrid's gaps of these glasses can miss those of real films by about 2 eV either way. Silica's is 9.9 eV against a measured 8.9 (Afanas'ev and Stesmans, 2000)."], "why_null": "On silicon, melts by this potential put the conduction edges of Al₂O₃, AlN and ZrO₂ 0.9 to 1.7 eV below those from internal photoemission, so such melts' barriers are left null where the cations are mostly Al or mostly Zr.", "against_photoemission": "This very pair wasn't compared. In the check's ZrO₂ on Si, the insulator's conduction edge over the channel's valence edge is 0.57 eV below the median of 3 series of measurements (whose values span 1.0 eV), and the barrier for holes is 0.30 eV above the median of 3 series of measurements (whose values span 0.6 eV). This design may miss by another amount.", "this_stack": {"electron_barrier_ev": null, "hole_barrier_ev": null, "r2scan_gap_at_one_k_point_ev": 1.252}, "mean_of_all_stacks": {"electron_barrier_ev": null, "hole_barrier_ev": null, "percent_with_a_gap": 100.0}, "partly_crystallised": true, "strongest_bragg_peak_of_the_cations": 0.534, "mean_atom_of_the_channel_faces": {"bonds_to_insulator_anions": 2.0, "bonds_to_insulator_cations": 0.0, "bonds_along_the_face": 0.0, "share_with_under_four_bonds": 0.0}, "largest_force_left_ev_angstrom": 0.069, "quench_ps": 15.0, "structure_from_learned_potential": {"lattice_angstrom": [[10.88, 0.0, 0.0], [0.0, 10.88, 0.0], [0.0, 0.0, 29.656]], "sites_fractional": [["Si", 0.9949, 0.9745, 0.4566], ["Si", 0.2686, 0.2774, 0.4529], ["Si", 0.0211, 0.5101, 0.4541], ["Si", 0.2221, 0.7222, 0.4662], ["Si", 0.5012, 0.0293, 0.4582], ["Si", 0.7228, 0.2239, 0.4627], ["Si", 0.4794, 0.4786, 0.4555], ["Si", 0.7853, 0.7708, 0.461], ["Si", 0.1278, 0.3784, 0.4068], ["Si", 0.3698, 0.1281, 0.409], ["Si", 0.1289, 0.8629, 0.4123], ["Si", 0.3724, 0.6298, 0.4158], ["Si", 0.629, 0.372, 0.414], ["Si", 0.8747, 0.1222, 0.4169], ["Si", 0.6242, 0.876, 0.4193], ["Si", 0.876, 0.6245, 0.4128], ["Si", 0.996, 0.2466, 0.3677], ["Si", 0.247, 0.9959, 0.3668], ["Si", 1.0, 0.7467, 0.366], ["Si", 0.2553, 0.5063, 0.3655], ["Si", 0.502, 0.2519, 0.3661], ["Si", 0.7482, 0.999, 0.3692], ["Si", 0.5016, 0.7528, 0.37], ["Si", 0.7498, 0.4996, 0.3678], ["Si", 0.125, 0.125, 0.321], ["Si", 0.375, 0.375, 0.321], ["Si", 0.125, 0.625, 0.321], ["Si", 0.375, 0.875, 0.321], ["Si", 0.625, 0.125, 0.321], ["Si", 0.875, 0.375, 0.321], ["Si", 0.625, 0.625, 0.321], ["Si", 0.875, 0.875, 0.321], ["Si", 0.0, 0.0, 0.2751], ["Si", 0.25, 0.25, 0.2751], ["Si", 0.0, 0.5, 0.2751], ["Si", 0.25, 0.75, 0.2751], ["Si", 0.5, 0.0, 0.2751], ["Si", 0.75, 0.25, 0.2751], ["Si", 0.5, 0.5, 0.2751], ["Si", 0.75, 0.75, 0.2751], ["Si", 0.125, 0.375, 0.2293], ["Si", 0.375, 0.125, 0.2293], ["Si", 0.125, 0.875, 0.2293], ["Si", 0.375, 0.625, 0.2293], ["Si", 0.625, 0.375, 0.2293], ["Si", 0.875, 0.125, 0.2293], ["Si", 0.625, 0.875, 0.2293], ["Si", 0.875, 0.625, 0.2293], ["Si", 0.0, 0.25, 0.1834], ["Si", 0.25, 0.0, 0.1834], ["Si", 0.0, 0.75, 0.1834], ["Si", 0.25, 0.5, 0.1834], ["Si", 0.5, 0.25, 0.1834], ["Si", 0.75, 0.0, 0.1834], ["Si", 0.5, 0.75, 0.1834], ["Si", 0.75, 0.5, 0.1834], ["Si", 0.125, 0.125, 0.1376], ["Si", 0.375, 0.375, 0.1376], ["Si", 0.125, 0.625, 0.1376], ["Si", 0.375, 0.875, 0.1376], ["Si", 0.625, 0.125, 0.1376], ["Si", 0.875, 0.375, 0.1376], ["Si", 0.625, 0.625, 0.1376], ["Si", 0.875, 0.875, 0.1376], ["Si", 0.9998, 0.9995, 0.0905], ["Si", 0.248, 0.253, 0.0902], ["Si", 0.0002, 0.4974, 0.0915], ["Si", 0.2547, 0.7505, 0.0892], ["Si", 0.5013, 0.9953, 0.0904], ["Si", 0.7514, 0.2518, 0.0919], ["Si", 0.4936, 0.503, 0.0906], ["Si", 0.7487, 0.7558, 0.0916], ["Si", 0.1198, 0.375, 0.0418], ["Si", 0.3736, 0.1218, 0.0468], ["Si", 0.1302, 0.8791, 0.0439], ["Si", 0.3764, 0.626, 0.0389], ["Si", 0.6208, 0.3754, 0.0479], ["Si", 0.8766, 0.129, 0.0449], ["Si", 0.6312, 0.8781, 0.0411], ["Si", 0.8782, 0.6312, 0.049], ["Si", 0.0165, 0.2265, 0.9944], ["Si", 0.2335, 0.0247, 0.9967], ["Si", 0.0188, 0.7357, 0.0017], ["Si", 0.2177, 0.5225, 0.9957], ["Si", 0.5175, 0.2265, 0.0032], ["Si", 0.7354, 0.0322, 0.9963], ["Si", 0.5346, 0.7294, 0.9943], ["Si", 0.7374, 0.5179, 0.0075], ["Zr", 0.2069, 0.8629, 0.7078], ["Zr", 0.9639, 0.3528, 0.6657], ["O", 0.1387, 0.2031, 0.7723], ["O", 0.8582, 0.7985, 0.7062], ["O", 0.5839, 0.0953, 0.7933], ["O", 0.2093, 0.2369, 0.5021], ["O", 0.98, 0.961, 0.8697], ["O", 0.1582, 0.9409, 0.5842], ["O", 0.7484, 0.2623, 0.8939], ["O", 0.4108, 0.3931, 0.5907], ["Zr", 0.3972, 0.7386, 0.8009], ["Zr", 0.3867, 0.3875, 0.9121], ["O", 0.6562, 0.4508, 0.7345], ["Zr", 0.8284, 0.4314, 0.9027], ["O", 0.9148, 0.1134, 0.7741], ["O", 0.5296, 0.3938, 0.6662], ["Zr", 0.9164, 0.7822, 0.8933], ["O", 0.4578, 0.2472, 0.8653], ["O", 0.6391, 0.9204, 0.6211], ["O", 0.0604, 0.4688, 0.7836], ["O", 0.3144, 0.8077, 0.6569], ["Ta", 0.2236, 0.2019, 0.7135], ["O", 0.507, 0.3645, 0.7943], ["O", 0.729, 0.8227, 0.8733], ["O", 0.7977, 0.8903, 0.7866], ["O", 0.8936, 0.7892, 0.6039], ["O", 0.677, 0.4356, 0.5936], ["Zr", 0.7139, 0.0751, 0.656], ["O", 0.2489, 0.621, 0.7951], ["O", 0.2527, 0.0445, 0.6929], ["O", 0.5326, 0.1206, 0.6791], ["Zr", 0.4577, 0.4373, 0.727], ["O", 0.8912, 0.0524, 0.6818], ["O", 0.3389, 0.8779, 0.758], ["O", 0.7, 0.9848, 0.7188], ["O", 0.9614, 0.7968, 0.9565], ["O", 0.6769, 0.4804, 0.8617], ["Zr", 0.4535, 0.2407, 0.6282], ["O", 0.1069, 0.6987, 0.7131], ["O", 0.3269, 0.8168, 0.8564], ["O", 0.9728, 0.4319, 0.861], ["Zr", 0.7023, 0.4742, 0.6694], ["O", 0.061, 0.8919, 0.6631], ["O", 0.3093, 0.2989, 0.6678], ["O", 0.1191, 0.6136, 0.4724], ["O", 0.7436, 0.6428, 0.7795], ["Zr", 0.7434, 0.8029, 0.5661], ["O", 0.3722, 0.124, 0.5837], ["O", 0.7613, 0.3463, 0.8031], ["Zr", 0.0774, 0.3342, 0.5445], ["O", 0.922, 0.3386, 0.7283], ["O", 0.2933, 0.9814, 0.9488], ["O", 0.7678, 0.2644, 0.513], ["Zr", 0.2681, 0.4927, 0.63], ["O", 0.8054, 0.0124, 0.9479], ["O", 0.6137, 0.6879, 0.5884], ["O", 0.3762, 0.3739, 0.4678], ["O", 0.4974, 0.5992, 0.7615], ["Zr", 0.1775, 0.5399, 0.7353], ["Zr", 0.3351, 0.2615, 0.8113], ["Ta", 0.8935, 0.9686, 0.7395], ["O", 0.7579, 0.7056, 0.5091], ["O", 0.2545, 0.7651, 0.5174], ["Ta", 0.6378, 0.5222, 0.7986], ["O", 0.5302, 0.9795, 0.8715], ["O", 0.8083, 0.4425, 0.9688], ["O", 0.1211, 0.4524, 0.6762], ["Zr", 0.5275, 0.0076, 0.5647], ["O", 0.0869, 0.0185, 0.4963], ["O", 0.7571, 0.082, 0.8476], ["Zr", 0.0237, 0.05, 0.6265], ["O", 0.2609, 0.3967, 0.8537], ["O", 0.4439, 0.2763, 0.9599], ["O", 0.335, 0.5542, 0.6952], ["O", 0.0484, 0.6859, 0.8652], ["O", 0.1376, 0.6565, 0.6194], ["O", 0.6671, 0.9397, 0.5315], ["Zr", 0.2252, 0.0651, 0.5385], ["Zr", 0.4996, 0.0136, 0.7384], ["O", 0.2876, 0.3732, 0.7525], ["Zr", 0.9764, 0.7111, 0.6562], ["Zr", 0.6355, 0.2385, 0.8363], ["Zr", 0.2489, 0.7785, 0.5874], ["O", 0.8087, 0.6253, 0.9067], ["O", 0.8901, 0.8762, 0.4743], ["Zr", 0.9423, 0.3121, 0.7933], ["O", 0.5163, 0.772, 0.9421], ["O", 0.639, 0.6551, 0.6772], ["Zr", 0.3551, 0.9723, 0.8856], ["O", 0.8827, 0.5366, 0.6612], ["O", 0.5636, 0.8563, 0.7853], ["O", 0.1163, 0.6301, 0.9849], ["O", 0.3733, 0.158, 0.7522], ["O", 0.4152, 0.011, 0.5045], ["O", 0.1786, 0.4479, 0.574], ["O", 0.6146, 0.1647, 0.5963], ["Zr", 0.0751, 0.0527, 0.8175], ["O", 0.4244, 0.8656, 0.5843], ["O", 0.4965, 0.52, 0.9171], ["O", 0.9569, 0.2502, 0.9442], ["Zr", 0.5293, 0.5273, 0.5694], ["Zr", 0.6847, 0.7734, 0.7319], ["O", 0.5422, 0.6554, 0.8385], ["Zr", 0.5029, 0.7745, 0.6408], ["Zr", 0.1239, 0.5313, 0.8432], ["O", 0.7731, 0.2858, 0.6551], ["Zr", 0.8821, 0.1214, 0.9002], ["O", 0.1257, 0.1247, 0.9838], ["O", 0.6445, 0.6225, 0.9835], ["O", 0.8536, 0.0957, 0.6006], ["O", 0.5243, 0.8491, 0.7013], ["O", 0.9968, 0.1953, 0.8487], ["O", 0.2466, 0.4629, 0.9467], ["Ta", 0.6653, 0.9397, 0.832], ["O", 0.0795, 0.1961, 0.6701], ["O", 0.6217, 0.128, 0.986], ["O", 0.062, 0.9335, 0.76], ["O", 0.6044, 0.1331, 0.473], ["Zr", 0.7735, 0.2732, 0.5801], ["O", 0.1075, 0.1655, 0.5769], ["O", 0.2562, 0.0861, 0.8421], ["O", 0.5284, 0.5289, 0.504], ["Zr", 0.6182, 0.6536, 0.901], ["O", 0.9421, 0.3421, 0.5925], ["O", 0.3872, 0.6277, 0.6037], ["O", 0.9842, 0.421, 0.4957]]}, "structure_after_r2scan": {"lattice_angstrom": [[10.88, 0.0, 0.0], [0.0, 10.88, 0.0], [0.0, 0.0, 29.656]], "sites_fractional": [["Si", 0.9933, 0.9747, 0.456], ["Si", 0.2683, 0.2794, 0.4537], ["Si", 0.0213, 0.5136, 0.4545], ["Si", 0.2217, 0.7241, 0.4654], ["Si", 0.5014, 0.0312, 0.4579], ["Si", 0.7219, 0.2242, 0.4626], ["Si", 0.4785, 0.4784, 0.4556], ["Si", 0.7841, 0.7734, 0.4607], ["Si", 0.1264, 0.3795, 0.4079], ["Si", 0.3683, 0.1296, 0.4096], ["Si", 0.1286, 0.8644, 0.4124], ["Si", 0.3724, 0.6303, 0.4163], ["Si", 0.6287, 0.3731, 0.4146], ["Si", 0.8743, 0.1238, 0.4173], ["Si", 0.6231, 0.8772, 0.4196], ["Si", 0.875, 0.6259, 0.4134], ["Si", 0.9964, 0.2473, 0.3677], ["Si", 0.2472, 0.9965, 0.3666], ["Si", 0.0001, 0.7466, 0.3659], ["Si", 0.2549, 0.506, 0.3658], ["Si", 0.5019, 0.2524, 0.3662], ["Si", 0.7482, 0.9995, 0.3693], ["Si", 0.5016, 0.7529, 0.3698], ["Si", 0.7501, 0.5, 0.3677], ["Si", 0.125, 0.125, 0.321], ["Si", 0.375, 0.375, 0.321], ["Si", 0.125, 0.625, 0.321], ["Si", 0.375, 0.875, 0.321], ["Si", 0.625, 0.125, 0.321], ["Si", 0.875, 0.375, 0.321], ["Si", 0.625, 0.625, 0.321], ["Si", 0.875, 0.875, 0.321], ["Si", 0.0, 0.0, 0.2751], ["Si", 0.25, 0.25, 0.2751], ["Si", 0.0, 0.5, 0.2751], ["Si", 0.25, 0.75, 0.2751], ["Si", 0.5, 0.0, 0.2751], ["Si", 0.75, 0.25, 0.2751], ["Si", 0.5, 0.5, 0.2751], ["Si", 0.75, 0.75, 0.2751], ["Si", 0.125, 0.375, 0.2293], ["Si", 0.375, 0.125, 0.2293], ["Si", 0.125, 0.875, 0.2293], ["Si", 0.375, 0.625, 0.2293], ["Si", 0.625, 0.375, 0.2293], ["Si", 0.875, 0.125, 0.2293], ["Si", 0.625, 0.875, 0.2293], ["Si", 0.875, 0.625, 0.2293], ["Si", 0.0, 0.25, 0.1834], ["Si", 0.25, 0.0, 0.1834], ["Si", 0.0, 0.75, 0.1834], ["Si", 0.25, 0.5, 0.1834], ["Si", 0.5, 0.25, 0.1834], ["Si", 0.75, 0.0, 0.1834], ["Si", 0.5, 0.75, 0.1834], ["Si", 0.75, 0.5, 0.1834], ["Si", 0.125, 0.125, 0.1376], ["Si", 0.375, 0.375, 0.1376], ["Si", 0.125, 0.625, 0.1376], ["Si", 0.375, 0.875, 0.1376], ["Si", 0.625, 0.125, 0.1376], ["Si", 0.875, 0.375, 0.1376], ["Si", 0.625, 0.625, 0.1376], ["Si", 0.875, 0.875, 0.1376], ["Si", 0.0003, 0.9988, 0.0912], ["Si", 0.2481, 0.2522, 0.0906], ["Si", 0.0003, 0.4968, 0.0919], ["Si", 0.2547, 0.7495, 0.0896], ["Si", 0.5018, 0.9949, 0.0909], ["Si", 0.7519, 0.251, 0.0922], ["Si", 0.4943, 0.5021, 0.091], ["Si", 0.7493, 0.7547, 0.0919], ["Si", 0.1188, 0.3732, 0.0423], ["Si", 0.3741, 0.1209, 0.0474], ["Si", 0.1297, 0.878, 0.0447], ["Si", 0.3755, 0.6239, 0.0394], ["Si", 0.6211, 0.374, 0.0484], ["Si", 0.8766, 0.1268, 0.0457], ["Si", 0.6307, 0.8764, 0.0416], ["Si", 0.8775, 0.6293, 0.0492], ["Si", 0.0167, 0.2231, 0.996], ["Si", 0.2336, 0.0231, 0.9985], ["Si", 0.0189, 0.7338, 0.003], ["Si", 0.2166, 0.521, 0.9971], ["Si", 0.5188, 0.2255, 0.0045], ["Si", 0.735, 0.0304, 0.9977], ["Si", 0.533, 0.7269, 0.9961], ["Si", 0.7366, 0.516, 0.0081], ["Zr", 0.2055, 0.8615, 0.7078], ["Zr", 0.9611, 0.3528, 0.666], ["O", 0.1357, 0.2002, 0.7738], ["O", 0.8561, 0.7975, 0.7068], ["O", 0.5808, 0.0926, 0.7938], ["O", 0.2078, 0.2373, 0.503], ["O", 0.9766, 0.9597, 0.8707], ["O", 0.1579, 0.9406, 0.5848], ["O", 0.7456, 0.2623, 0.8942], ["O", 0.4074, 0.3951, 0.5918], ["Zr", 0.3926, 0.7366, 0.8015], ["Zr", 0.3826, 0.3845, 0.9135], ["O", 0.648, 0.4484, 0.7348], ["Zr", 0.8241, 0.4323, 0.9029], ["O", 0.9091, 0.112, 0.7752], ["O", 0.5273, 0.3946, 0.6658], ["Zr", 0.9122, 0.7809, 0.895], ["O", 0.454, 0.2424, 0.866], ["O", 0.6363, 0.9221, 0.622], ["O", 0.0559, 0.4676, 0.7849], ["O", 0.3139, 0.8077, 0.6573], ["Ta", 0.2196, 0.2015, 0.7149], ["O", 0.5035, 0.3618, 0.7956], ["O", 0.7246, 0.8213, 0.8737], ["O", 0.7936, 0.8885, 0.7869], ["O", 0.8929, 0.7911, 0.605], ["O", 0.6742, 0.4364, 0.5941], ["Zr", 0.7118, 0.0763, 0.6567], ["O", 0.2415, 0.6203, 0.7964], ["O", 0.2517, 0.044, 0.6949], ["O", 0.5308, 0.1232, 0.6802], ["Zr", 0.4517, 0.4303, 0.7269], ["O", 0.889, 0.0511, 0.6824], ["O", 0.3353, 0.8755, 0.7586], ["O", 0.6972, 0.9859, 0.7193], ["O", 0.9604, 0.7951, 0.9577], ["O", 0.6723, 0.4795, 0.8621], ["Zr", 0.4498, 0.2411, 0.6283], ["O", 0.1053, 0.6974, 0.7136], ["O", 0.3208, 0.812, 0.8572], ["O", 0.9694, 0.4289, 0.8616], ["Zr", 0.6983, 0.4738, 0.6704], ["O", 0.06, 0.8919, 0.6636], ["O", 0.3112, 0.2991, 0.6708], ["O", 0.1189, 0.6163, 0.4736], ["O", 0.735, 0.6391, 0.7787], ["Zr", 0.7431, 0.8026, 0.566], ["O", 0.37, 0.1237, 0.5844], ["O", 0.7573, 0.3438, 0.8034], ["Zr", 0.0733, 0.3329, 0.5445], ["O", 0.9226, 0.335, 0.7288], ["O", 0.2924, 0.977, 0.9504], ["O", 0.7681, 0.2648, 0.5132], ["Zr", 0.2645, 0.4957, 0.6307], ["O", 0.8031, 0.0086, 0.9487], ["O", 0.613, 0.6884, 0.5891], ["O", 0.3756, 0.3748, 0.4697], ["O", 0.486, 0.5921, 0.7633], ["Zr", 0.1735, 0.5383, 0.7368], ["Zr", 0.3302, 0.2582, 0.813], ["Ta", 0.8905, 0.9683, 0.7403], ["O", 0.7563, 0.7074, 0.5091], ["O", 0.2544, 0.7686, 0.5171], ["Ta", 0.629, 0.5203, 0.7993], ["O", 0.5242, 0.9732, 0.8713], ["O", 0.8052, 0.4394, 0.9687], ["O", 0.1186, 0.4507, 0.6775], ["Zr", 0.5256, 0.0084, 0.5644], ["O", 0.0858, 0.0172, 0.4964], ["O", 0.7505, 0.0792, 0.8492], ["Zr", 0.0208, 0.0483, 0.6261], ["O", 0.2576, 0.3938, 0.8545], ["O", 0.4451, 0.2767, 0.9611], ["O", 0.3312, 0.5513, 0.6965], ["O", 0.0424, 0.6826, 0.8672], ["O", 0.1379, 0.657, 0.62], ["O", 0.6663, 0.9401, 0.5325], ["Zr", 0.2229, 0.064, 0.5377], ["Zr", 0.4966, 0.0144, 0.7386], ["O", 0.2816, 0.3718, 0.7544], ["Zr", 0.9738, 0.7115, 0.6572], ["Zr", 0.6318, 0.2363, 0.837], ["Zr", 0.2485, 0.7784, 0.5865], ["O", 0.8028, 0.625, 0.9078], ["O", 0.8889, 0.8775, 0.4751], ["Zr", 0.9385, 0.3106, 0.7943], ["O", 0.5134, 0.77, 0.9436], ["O", 0.6354, 0.6547, 0.6781], ["Zr", 0.3503, 0.9669, 0.887], ["O", 0.8805, 0.5358, 0.6624], ["O", 0.5597, 0.8535, 0.7855], ["O", 0.1167, 0.6295, 0.9856], ["O", 0.3711, 0.1591, 0.7534], ["O", 0.4158, 0.0112, 0.5046], ["O", 0.1734, 0.4426, 0.5766], ["O", 0.6114, 0.1659, 0.597], ["Zr", 0.0714, 0.0493, 0.819], ["O", 0.4224, 0.8668, 0.5847], ["O", 0.4904, 0.5195, 0.9173], ["O", 0.9553, 0.2441, 0.9455], ["Zr", 0.5271, 0.5284, 0.5694], ["Zr", 0.6819, 0.7746, 0.7323], ["O", 0.5372, 0.6541, 0.8392], ["Zr", 0.5017, 0.776, 0.6412], ["Zr", 0.1204, 0.53, 0.8447], ["O", 0.7709, 0.2872, 0.6561], ["Zr", 0.8775, 0.1202, 0.9017], ["O", 0.1281, 0.1246, 0.9847], ["O", 0.6417, 0.6194, 0.9842], ["O", 0.8497, 0.0958, 0.6014], ["O", 0.5224, 0.8501, 0.7017], ["O", 0.9922, 0.1922, 0.8492], ["O", 0.2436, 0.4609, 0.9477], ["Ta", 0.661, 0.9365, 0.8325], ["O", 0.0789, 0.1951, 0.6705], ["O", 0.6232, 0.1279, 0.9867], ["O", 0.0577, 0.9321, 0.7608], ["O", 0.6037, 0.1341, 0.4744], ["Zr", 0.7695, 0.2747, 0.5801], ["O", 0.1025, 0.1626, 0.5766], ["O", 0.2511, 0.0819, 0.8437], ["O", 0.5282, 0.5295, 0.5043], ["Zr", 0.6118, 0.6532, 0.9025], ["O", 0.9383, 0.3401, 0.5931], ["O", 0.3857, 0.6287, 0.6042], ["O", 0.9836, 0.427, 0.4972]]}, "definitions": "The barrier for holes is the channel's valence edge less the insulator's, and that for electrons is the insulator's conduction edge less the channel's. By our own rule, the glass's valence edge passes over one filled level for every 20 anions, which in oxides usually puts it 0.2 to 0.7 eV under the highest, and with nitrogen can put it further. Its conduction edge passes over up to as many empty levels that are spread over fewer than ten atoms.", "run_times": ["r²SCAN and HSE06 on the channel's crystal in our DFT code (8 atoms): 26 s on 16 vCPUs (Intel Xeon).", "melt, quench and vibrations of the glass with PET-MAD, 6 runs (107 atoms): 2,308 to 2,404 s each on 4 vCPUs (AMD EPYC).", "r²SCAN relaxation of the glass in our DFT code, 6 runs (107 atoms): 113 to 614 s each on 16 vCPUs (AMD EPYC, Intel Xeon).", "levels of the glass in our DFT code, once with HSE06 and twice with dielectric-dependent PBE0, 6 runs (107 atoms): 336 to 632 s each on 16 vCPUs (AMD EPYC, Intel Xeon).", "melt and quench of the insulator on the channel with PET-MAD, 10 runs (214 atoms): 553 to 1,282 s each on 16 vCPUs (AMD EPYC, Intel Xeon).", "r²SCAN relaxation of the stack in our DFT code, 10 runs (214 atoms): 84 to 175 s each on 16 vCPUs (AMD EPYC, Intel Xeon)."]}